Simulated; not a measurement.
{"formula": "W3Cr13", "space_group": "Amm2", "property": "plasma frequency and Fermi velocity", "method": {"name": "r²SCAN", "program": "The DFT code and BoltzTraP2 26.3.1", "known_error": "In our tests on 28 metals, its plasma frequencies missed the measured ones by 13% in the median and were mostly too high, most of all in the magnets Fe and FeSn, at 1.7 and 2.6 times the measured."}, "notes": ["BoltzTraP2 interpolated the bands from 16260 irreducible k-points. The sums over the Fermi surface are at 300 K, without spin–orbit coupling. The plasma frequency is Drude's, unscreened. All electrons are taken to have one mean free path λ, which isn't calculated. Correlations that make electrons heavier are left out.", "These are the figures of the magnetic order that is given, and can change much with that order.", "The remaining notes are on the crystal's structure and ground state.", "r²SCAN puts the magnetic metals Cr, Fe and Co too low in energy beside many of their compounds, so one that has been made can seem unstable, most of all where that element is among its competing phases.", "The magnetic orders were compared without spin–orbit coupling, which is strong on W, and can change which is lowest.", "r²SCAN can give a metal moments that are too large, or that the real one lacks, and can choose the wrong order."], "values": {"plasma_frequency_eV": 2.23, "rms_fermi_velocity_1e5_m_per_s": 3.86, "resistivity_times_mean_free_path_1e-16_ohm_m2": 42.5, "lowest_plasma_frequency_eV": 2.19, "highest_plasma_frequency_eV": 2.27, "resistivity_times_mean_free_path_along_best_axis_1e-16_ohm_m2": 41.1, "resistivity_times_mean_free_path_along_worst_axis_1e-16_ohm_m2": 43.7, "spin_polarisation_of_current_percent": 17}, "structure": {"cell": {"a": 5.997, "b": 8.449, "c": 8.464}, "sites": [["W", "2a", 0, 0, 0], ["W", "4c", 0.2513, 0, 0.2538], ["Cr", "2a", 0, 0, 0.5034], ["Cr", "2b", 0.5, 0, 0.0002], ["Cr", "2b", 0.5, 0, 0.5048], ["Cr", "4c", 0.2518, 0, 0.7505], ["Cr", "4d", 0, 0.2483, 0.7518], ["Cr", "4e", 0.5, 0.2487, 0.7523], ["Cr", "8f", 0.2514, 0.2489, 0.5025]], "relaxed_in": "r²SCAN", "starting_structure": "a calculated one from the Alexandria database"}, "ground_state": {"method": "r²SCAN", "program": "dft", "energy_above_hull_meV_per_atom": 110, "magnetic_order": "ferrimagnetic"}, "notes_on_the_results": {"notes": ["The plasma frequency is 2.27 eV along a, 2.23 along b and 2.19 along c, with a root mean square of 2.23.", "The resistivity times λ is 41.1 × 10⁻¹⁶ Ω m² along a, 42.7 along b and 43.7 along c, with a harmonic mean of 42.5.", "The mean plasma frequency is 1.70 eV for the majority spin and 1.44 eV for the minority spin, which add in squares. In these sums the two spins have 0.08 and 0.09 states per eV and atom, with root-mean-square velocities of 4.27 and 3.44 × 10⁵ m/s. With one relaxation time, the current's spin polarisation is 17%, in favour of the majority spin."]}, "run_times": {"this_property": ["r²SCAN single point with band energies, 79 runs (16 atoms, 420 k-points, spin-polarised): from 56 s (bands at 63 k-points) to 4.8 min (bands at 406 k-points) on 16 vCPUs, summing to 3.5 h.", "BoltzTraP2, band interpolation and Boltzmann transport, 5 runs (16 atoms, 22 bands): from 3 s (63 irreducible k-points) to 55 s (2,875 irreducible k-points) on 4 vCPUs (AMD EPYC), summing to 75 s.", "BoltzTraP2, band interpolation and Boltzmann transport, 2 runs (16 atoms, 22 bands): 3.5 min (7,870 irreducible k-points) and 16 min (16,260 irreducible k-points) on 32 vCPUs (AMD EPYC).", "Together these used 67 vCPU-hours."]}}